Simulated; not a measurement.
{"formula": "IrSiS", "space_group": "P2_1", "property": "effective masses", "method": {"name": "r²SCAN without spin–orbit coupling or phonons, as the bare bands' conductivity masses, averaged over each edge's carriers at 300 K", "program": "The DFT code and BoltzTraP2 26.3.1", "known_error": "In our tests against HSE06 with spin–orbit coupling, r²SCAN's mean masses were 8% off for the electrons of 12 semiconductors and 13% off for the holes of nine, which were mostly too light."}, "notes": ["A carrier's mass is the harmonic mean over directions.", "The distance to the next band is the least at one k-point, among the states within 0.1 eV of the edge.", "Spin–orbit coupling on its heavy atoms can change the masses markedly.", "Coordinates of k are in the reciprocal axes of the conventional cell."], "caution": "Some of these results are doubtful; see the notes after them.", "structure": {"cell": {"a": 5.876, "b": 5.864, "c": 5.974, "beta": 112.9}, "sites": [["Ir", "2a", 0.2221, 0, 0.4557], ["Ir", "2a", 0.2284, 0.5012, 0.956], ["Si", "2a", 0.162, 0.8666, 0.0631], ["Si", "2a", 0.3447, 0.3718, 0.3783], ["S", "2a", 0.1656, 0.6138, 0.5585], ["S", "2a", 0.3459, 0.1054, 0.877]], "relaxed_in": "r²SCAN", "starting_structure": "a calculated one from the Alexandria database"}, "values": {"electron_mass_mₑ": 1.8, "electron_masses_by_direction_mₑ": {"at 5° from the normal to the bc plane": 1.0, "at 5° from c": 2.6, "along b": 3.6}, "electron_density_of_states_mass_mₑ": 2.0, "effective_density_of_conduction_states_at_300_K_per_cm3": 7.3e+19, "conduction_bottom_at": "Γ", "distance_to_the_next_conduction_band_eV": 0.16, "hole_mass_mₑ": 0.62, "hole_masses_by_direction_mₑ": {"along b": 0.44, "at 6° from c": 0.54, "at 6° from the normal to the bc plane": 1.3}, "hole_density_of_states_mass_mₑ": 2.8, "effective_density_of_valence_states_at_300_K_per_cm3": 1.2e+20, "valence_top_at": "near k = (0.02, 0.47, −0.5)", "distance_to_the_next_valence_band_eV": 0.0}, "ground_state": {"method": "r²SCAN", "program": "dft", "energy_above_hull_meV_per_atom": 41, "magnetic_order": "none"}, "notes_on_the_results": {"notes": ["HSE06 puts the valence top near k = (0.49, 0.37, 0.02), so the holes' masses may differ from these.", "The remaining notes are on the crystal's structure and ground state.", "The crystal lies 41 meV per atom above another structure of this formula, one built by analogy with a form of IrSiTe, in space group P2_1/c.", "At its size, the gap in r²SCAN is typically 20 to 40% too narrow, by our tests, and can be under half the real one."]}, "run_times": {"this_property": ["r²SCAN single point with band energies, 5 runs (12 atoms, 48 k-points): from 9 s (bands at 90 k-points) to 25 s (bands at 320 k-points) on 16 vCPUs (AMD EPYC), summing to 90 s.", "r²SCAN single point with band energies (12 atoms, 48 k-points, bands at 1 k-point): 12 s on 4 vCPUs (AMD EPYC).", "BoltzTraP2, band interpolation and Boltzmann transport (12 atoms, 4 bands, 587 irreducible k-points): 7 s on 4 vCPUs (AMD EPYC).", "Together these used 25 vCPU-minutes."]}}